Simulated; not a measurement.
{"what": "The least recoil energy that knocks Cu off a surface, as in sputtering and in the ion step of plasma atomic layer etching", "surface": "bare Cu(111), then modified (added F: 3 in the cell, or 4.6 per nm²)", "kick": "It's given to the Cu atom, along the outward normal.", "series": "Other records change the material, its ending, the modifier, its coverage, the kicked atoms or the angle.", "method": "Born–Oppenheimer molecular dynamics in plane-wave PAW DFT, with r²SCAN in VASP, a cutoff of 400 eV and no dipole correction. It has a shifted 2×2 mesh, Gaussian smearing of 0.2 eV, whose free energy it follows, and the PAW files Cu and F.", "search": "The kicked atoms are given one common velocity, and the rest start still, at 0 K. Velocity Verlet moves them on VASP's forces, with no thermostat and a time step that keeps each move under about 0.1 Å. As bonds stretch, the electrons are solved again from spin-polarised starts, and a lower state is taken. A trial near the threshold then goes back to about where that state became the lower. The energy that it still gains is added to the outward motion of the kicked atoms and their ligands. A trial ends once the leading atom has turned back, or has come clear, with whatever it carries, by 2.5 Å more than the covalent radii's sum and at least 4 Å, or by 0.8 Å less once it's over the whole slab and pulled by under 0.2 eV/Å. One that does neither in 1.6 ps or 700 steps, or that nears the slab's next image, counts as not leaving. One that is clear counts as leaving if it has energy to spare. That is its kinetic energy along the normal, less the binding that remains and the numerical drift of the total energy, of which a hot molecule, or one with atoms that weren't kicked, is charged only its rise's share. The binding comes from the slab and the fragment calculated apart, each neutral and as it stands. Kicks are tried until one that takes it off and one that doesn't lie within 6%. That assumes that a stronger kick never does less, which can fail where the atom runs into others or can take them with it. Where that seemed likely, a weaker kick was tried too.", "limits": "This is one site and one direction, and counts only the first flight. What leaves is taken to be neutral, and the electrons stay in their lowest state that was found. Their total spin is free to change, which a real flight may be too quick for, and would then cost more. There are no vibrations, which would spread the threshold, and no spin–orbit coupling, which would lower it for a heavy open-shell atom. It isn't the ion energy at which sputtering begins, since an ion passes on only part of its energy, and that has to be turned outwards.", "check_against_measurements": "Three thresholds in r²SCAN were checked against electron-beam damage. A threshold's largest part is the energy to free an atom, which was checked by 24 elements' cohesive energies, without zero-point or spin–orbit terms. In r²SCAN those are a mean of 0.36 eV (6%) off, and the differences between elements 0.51 eV (25%), of which 94% have the right sign. The three thresholds meet the marks that were set beforehand, but those differences miss theirs, of 20%, so a comparison between elemental solids is rough. Cu's own cohesive energy is 3.86 eV, 10.7% over the measured one (Kittel, 2005). Its bonds to other elements weren't checked.", "slab": "Cu₆₀F₃, over 66 Å². The slab was cut from the bulk crystal, with 5 atomic layers. The lowest 2 are held at the bulk's places. The modified layer is the lowest, in r²SCAN+rVV10 in our DFT code, of those that learned potentials proposed after 8,307 trial structures. A plasma leaves a layer that is less ordered, and often thicker. Its lattice is r²SCAN+rVV10's, from our DFT code. Its free atoms were relaxed in r²SCAN in VASP, to a largest force of 0.04 eV/Å.", "threshold_in_r²SCAN": {"eV": 5.5, "between_eV": [5.28, 5.57], "found": "where the spare energy vanishes, by interpolation", "the_Cu_leaves_just_above_it_as": "Cu", "ratio_to_the_frozen_removal_energy": 1.21}, "the_kicked_atoms": {"about": "In r²SCAN, before the kick. Bonds are judged by distance, up to 1.25 times the covalent radii's sum, but none is counted between a compound's cations, and only one for an H on a non-metal. Bader's charges scatter by about 0.1 e between like atoms.", "kicked_mass_Da": 63.5, "depth_of_the_Cu_under_the_highest_atom_Å": 1.45, "bonds_to_the_rest_Å": {"Cu–Cu": [2.45, 2.46, 2.48, 2.51, 2.52, 2.55, 2.55, 2.58, 2.61], "Cu–F": [2.09]}, "in_the_way": "Going straight, a kicked Cu would pass 1.54 Å from F 60. They're 2.09 Å apart at rest, and their covalent radii sum to 1.89. So it probably has to squeeze past, and the threshold may not be a measure of its bonds alone.", "Bader_charges_e": {"the_kicked_Cu": 0.19, "mean_of_the_atoms_that_hold_it": {"Cu": 0.1, "F": -0.71}}}, "frozen_removal_energy": {"about": "The energy to take the kicked atoms far away with every atom frozen, theirs and the slab's, as single points on the r²SCAN structure. The slab and the free atoms are each neutral, and each the lowest that a few starting spins led to. The other methods start from r²SCAN's electronic states, and only rVV10 has long-range dispersion. Nothing relaxes, so it's more than a desorption energy.", "eV": {"r²SCAN": 4.56, "r²SCAN+rVV10": 4.85, "PBEsol": 4.81, "RPBE": 3.28}, "the_methods": "agree that it costs energy", "spread_eV": 1.57, "spread_%_of_r²SCAN's": 34.6, "moments_in_r²SCAN_μB": {"free Cu": 1, "the slab that is left": 0.0}}, "trials_in_r²SCAN": [{"kick_eV": 5.28, "outcome": "Cu comes clear, but would fall back", "after_fs": 214, "steps_calculated": 79, "highest_rise_Å": 4.23, "binding_that_remains_eV": 0.18, "spare_eV": -0.26, "gained_by_changes_of_spin_state_eV": 0.03, "drift_of_the_total_energy_%_of_the_kick": 5.2}, {"kick_eV": 5.57, "outcome": "Cu leaves", "after_fs": 179, "steps_calculated": 69, "highest_rise_Å": 4.23, "binding_that_remains_eV": 0.17, "spare_eV": 0.09, "gained_by_changes_of_spin_state_eV": 0.04, "drift_of_the_total_energy_%_of_the_kick": 4.6}, {"kick_eV": 5.876, "outcome": "Cu leaves", "after_fs": 161, "steps_calculated": 64, "highest_rise_Å": 4.21, "spare_eV": 0.36, "gained_by_changes_of_spin_state_eV": 0.03, "drift_of_the_total_energy_%_of_the_kick": 4.3}, {"kick_eV": 6.68, "outcome": "Cu leaves", "after_fs": 134, "steps_calculated": 56, "highest_rise_Å": 4.22, "spare_eV": 1.22, "gained_by_changes_of_spin_state_eV": 0.03, "drift_of_the_total_energy_%_of_the_kick": 3.9}], "the_slowest_flight_that_left": {"about": "In r²SCAN, after the kick of 5.57 eV. The rise, the kinetic energy and the pull are along the normal, for the centre of mass of the kicked atoms with any ligands that hung on them, less any that have broken away. Their moment is that within the PAW spheres, which hold only part of it.", "columns": ["fs", "rise_Å", "kinetic_energy_eV", "the_cell's_potential_energy_eV", "pull_back_eV_per_Å", "moment_μB"], "rows": [[14.14, 0.57, 5.01, 1.61, 0.0], [26.02, 1.01, 4.21, 0.85, 1.55, 0.0], [41.41, 1.54, 3.49, 1.58, 1.38, 0.0], [58.52, 2.06, 2.65, 2.7, 1.64, 0.0], [77.91, 2.57, 1.84, 3.44, 1.51, 0.0], [100.79, 3.05, 1.2, 4.23, 1.14, 0.0], [126.94, 3.5, 0.83, 4.43, 0.64, 0.23], [162.9, 4.02, 0.56, 4.71, 0.26, 0.29]], "hardest_pull_eV_per_Å": 1.97, "at_a_rise_of_Å": 0.75, "as_Cu_comes_clear": {"angle_from_the_normal_deg": 24, "kinetic_energy_of_its_sideways_motion_eV": 0.1, "kinetic_energy_of_the_slab_eV": 0.56, "largest_move_of_an_atom_of_the_slab_Å": 0.26}}, "least_energy_of_a_particle_that_could_give_the_kick": {"about": "By the kinematics of one elastic head-on collision, from the r²SCAN threshold. They hold only for one direct hit from behind the atom, as by an electron that has crossed a thin foil, and aren't thresholds for a plasma's ions.", "an_ion_eV": {"He": 24.6, "Ne": 7.51, "Ar": 5.8, "Kr": 5.6, "Xe": 6.25}, "an_electron_keV": 140.0}, "tests_of_the_method": {"The frozen removal energy in r²SCAN on a shifted 4×4 mesh": {"eV": 4.57, "difference_eV": 0.01, "difference_%": 0.2}}, "structure": {"about": "In Å, with atoms counted from 0.", "cell": [[8.721, 0.0, 0.0], [-4.36, 7.553, 0.0], [0.0, 0.0, 23.6]], "symbols": ["Cu", "Cu", "Cu", "Cu", "Cu", "Cu", "Cu", "Cu", "Cu", "Cu", "Cu", "Cu", "Cu", "Cu", "Cu", "Cu", "Cu", "Cu", "Cu", "Cu", "Cu", "Cu", "Cu", "Cu", "Cu", "Cu", "Cu", "Cu", "Cu", "Cu", "Cu", "Cu", "Cu", "Cu", "Cu", "Cu", "Cu", "Cu", "Cu", "Cu", "Cu", "Cu", "Cu", "Cu", "Cu", "Cu", "Cu", "Cu", "Cu", "Cu", "Cu", "Cu", "Cu", "Cu", "Cu", "Cu", "Cu", "Cu", "Cu", "Cu", "F", "F", "F"], "positions": [[-1.454, 2.518, 2.0], [-1.454, 5.035, 2.0], [-3.634, 6.294, 2.0], [0.727, 1.259, 2.0], [0.727, 3.776, 2.0], [2.907, 0.0, 2.0], [2.907, 2.518, 2.0], [2.907, 5.035, 2.0], [0.727, 6.294, 2.0], [5.087, 1.259, 2.0], [5.087, 3.776, 2.0], [7.267, 0.0, 2.0], [-0.727, 1.259, 4.056], [-0.727, 3.776, 4.056], [-2.907, 5.035, 4.056], [1.454, 0.0, 4.056], [1.454, 2.518, 4.056], [-0.727, 6.294, 4.056], [3.634, 1.259, 4.056], [3.634, 3.776, 4.056], [1.454, 5.035, 4.056], [5.814, 0.0, 4.056], [5.814, 2.518, 4.056], [3.634, 6.294, 4.056], [-0.003, -0.004, 6.15], [-0.002, 2.51, 6.177], [-2.174, 3.774, 6.155], [-2.177, 6.291, 6.178], [2.173, 1.253, 6.147], [-0.001, 5.036, 6.169], [4.356, 0.0, 6.167], [4.358, 2.518, 6.181], [2.176, 3.766, 6.133], [2.175, 6.3, 6.169], [6.538, 1.259, 6.171], [4.368, 5.031, 6.142], [-3.628, 6.291, 8.241], [0.724, 1.244, 8.265], [-1.459, 2.513, 8.261], [-1.451, 5.026, 8.264], [2.908, 0.002, 8.262], [0.722, 3.763, 8.238], [0.715, 6.299, 8.256], [5.085, 1.255, 8.251], [2.888, 2.497, 8.254], [2.907, 5.024, 8.168], [7.266, 0.008, 8.257], [5.1, 3.775, 8.255], [-2.954, 4.972, 10.319], [1.44, -0.001, 10.311], [-0.751, 1.178, 10.313], [-0.733, 3.777, 10.309], [-0.676, 6.248, 10.316], [1.49, 2.518, 10.325], [1.472, 5.022, 10.229], [5.837, -0.064, 10.327], [3.617, 1.259, 10.314], [3.612, 3.783, 10.229], [3.616, 6.256, 10.232], [5.81, 2.522, 10.315], [-2.153, 6.288, 11.737], [-0.036, 2.482, 11.742], [5.073, 1.248, 11.766]], "held_atoms": [0, 1, 2, 3, 4, 5, 6, 7, 8, 9, 10, 11, 12, 13, 14, 15, 16, 17, 18, 19, 20, 21, 22, 23], "kicked_atoms": [48], "direction_of_the_kick": [0, 0, 1], "moves_of_over_0.2_Å_by_the_end_of_the_trial_at_5.57_eV": {"Cu 48": [-0.65, -0.66, 4.23], "Cu 57": [-0.03, 0.06, 0.26], "F 60": [0.11, 0.21, -0.06]}}, "run_times": ["r²SCAN relaxation in VASP (63 atoms): 1,970 s on 32 vCPUs (AMD EPYC).", "single point in VASP (r²SCAN), 8 runs (62 to 63 atoms): 183 to 1,736 s each on 32 vCPUs (AMD EPYC, Intel Xeon).", "single points of a free atom or molecule in VASP, in several spin states (r²SCAN) (1 atoms): 79 s on 16 vCPUs (AMD EPYC).", "a leg of a r²SCAN trajectory in VASP, 11 runs (63 atoms): 2,288 to 9,097 s each on 32 vCPUs (AMD EPYC, Intel Xeon).", "single points in VASP (r²SCAN, r²SCAN+rVV10, PBEsol, RPBE), 2 runs (62 to 63 atoms): 458 to 1,378 s each on 32 vCPUs (AMD EPYC, Intel Xeon).", "single points of a free atom or molecule in VASP, in several spin states (r²SCAN, r²SCAN+rVV10, PBEsol, RPBE) (1 atoms): 105 s on 16 vCPUs (AMD EPYC).", "r²SCAN single point in VASP, with Bader's charges by critic2 (63 atoms): 342 s on 32 vCPUs (AMD EPYC)."]}